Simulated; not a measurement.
{"formula": "YMgRhIr", "space_group": "F-43m", "property": "Bader charges", "method": {"name": "r²SCAN, with Bader's analysis of the density", "program": "our DFT code", "known_error": "In our tests on over 100 crystals, our DFT code's and VASP's mean charges of an element differed by 0.01 e in the median, and by about 0.3 e at most, in perchlorates, where our DFT code's match a calculation with all the electrons."}, "notes": ["A Bader charge is not an oxidation state: in a salt it's usually smaller, and in an alloy it also counts how the atoms share the space.", "Our own script averages the atoms' charges, and gives any maximum of the density on a bond between two like atoms of a non-metal or metalloid to those atoms.", "Electrons between the atoms, as in an electride, count as an atom's unless the density has a maximum there.", "The values leave out spin–orbit coupling."], "structure": {"cell": {"a": 6.537}, "sites": [["Y", "4a", 0, 0, 0], ["Mg", "4b", 0.5, 0.5, 0.5], ["Rh", "4c", 0.25, 0.25, 0.25], ["Ir", "4d", 0.75, 0.75, 0.75]], "relaxed_in": "r²SCAN", "starting_structure": "a calculated one from the Alexandria database"}, "values": {"mean_charges_e": {"Y": 1.64, "Mg": 1.59, "Rh": -1.28, "Ir": -1.95}, "mean_basin_volumes_Å3": {"Y": 13.1, "Mg": 5.5, "Rh": 23.4, "Ir": 27.8}}, "ground_state": {"method": "r²SCAN", "program": "our DFT code", "energy_above_hull_meV_per_atom": 77, "magnetic_order": "none"}, "run_times": {"this_property": ["Our DFT code, r²SCAN single point with Bader charges (4 atoms, 15×15×15 k-mesh): 14 s on 4 vCPUs (Intel Xeon)."]}}